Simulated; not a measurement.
{"formula": "BaEuAl4O8", "space_group": "P-31m", "property": "orbital make-up of the electronic states", "method": {"name": "r²SCAN, with Löwdin's projections of the states", "program": "our DFT code", "known_error": "In our tests on 61 crystals, our DFT code and VASP agreed within 0.05 eV on a centre and 1 point on a share nine times in ten, but another choice of orbitals often changes a share by 10 to 60% of itself, and typically moves a centre by 0.1 eV, or by 0.3 for an early metal's d and 0.7 for a metal's p."}, "notes": ["Our DFT code projects the states on free atoms' orbitals, made orthogonal by Löwdin's method, and our own script averages over energy, so counts and shares are approximate.", "A shell's centre is the mean energy of the middle 80% of its filled states, over all its element's atoms, and its marks are the means around their 10% and 90% points. Its count includes its share of the bonds, so a formally empty shell has one too.", "What a shell has below the lowest energy that is counted, as in the 2s bands of N, O and F, is left out, so its count can be short.", "Energies are from the valence-band top, and states are counted down to −12 eV, or −17 for Ba 5p. A shell may have gaps between its marks, so its centre is a mean and needn't be a level. Weight in a distant band can pull a mark far out, and the centre too.", "The shares of the highest filled and the lowest empty state are means over any states that are degenerate with them. Those within 0.3 eV can differ, since a flatter band nearby can outweigh that state.", "The empty d shell of Ba is projected on for the shares, and not for the counts.", "The d shells of Ba and Eu are wide enough to take in part of the neighbours' states, so their weight in the filled states can be too high.", "These states are calculated without spin–orbit coupling, which would split Ba 5p and Eu 4f.", "The remaining notes are on the crystal's structure and ground state.", "r²SCAN can make the volume of a compound of divalent Eu 5% too small.", "r²SCAN puts europium's filled 4f states too high, so the real gap may be much wider than r²SCAN's.", "r²SCAN can choose the wrong magnetic order, or give one to a crystal that really has none."], "caution": "Some of these results are doubtful; see the notes after them.", "values": {"filled_shells": {"Ba 5p": {"electrons_per_atom": 5.9, "centre_eV": -15.4, "lower_mark_eV": -15.5, "upper_mark_eV": -14.7}, "Eu 5d": {"electrons_per_atom": 0.7, "centre_eV": -7.11, "lower_mark_eV": -9.0, "upper_mark_eV": -5.8}, "Eu 4f": {"electrons_per_atom": 7.0, "centre_eV": -0.07, "lower_mark_eV": -0.1, "upper_mark_eV": 0.0}, "Al 3p": {"electrons_per_atom": 0.7, "centre_eV": -7.79, "lower_mark_eV": -9.1, "upper_mark_eV": -6.2}, "O 2p": {"electrons_per_atom": 5.2, "centre_eV": -6.79, "lower_mark_eV": -9.1, "upper_mark_eV": -5.3}}, "shares_within_0.3_eV_of_the_valence_band_top_percent": {"Eu 4f": 99, "O 2p": 1}, "shares_within_0.3_eV_of_the_conduction_band_bottom_percent": {"O 2p": 4, "Al 3p": 3, "Eu 5d": 3, "Ba 5d": 1, "the rest": 90}, "shares_of_the_highest_filled_state_percent": {"Eu 4f": 98, "O 2p": 1}, "shares_of_the_lowest_empty_state_percent": {"Eu 5d": 2, "Al 3p": 2, "O 2p": 1, "Ba 5d": 1, "the rest": 94}, "other_spins_edge_below_the_valence_band_top_eV": 4.95, "other_spins_edge_above_the_conduction_band_bottom_eV": 0.15, "top_and_bottom_have_opposite_spins": false}, "structure": {"cell": {"a": 5.274, "c": 7.881}, "sites": [["Ba", "1a", 0, 0, 0], ["Eu", "1b", 0, 0, 0.5], ["Al", "4h", "1/3", "2/3", 0.2218], ["O", "2c", "1/3", "2/3", 0], ["O", "6k", 0.3631, 0, 0.2877]], "relaxed_in": "r²SCAN", "starting_structure": "a calculated one, made by putting other elements into a structure from the Materials Project or the Crystallography Open Database and relaxing it with the learned potential PET-OMat"}, "ground_state": {"method": "r²SCAN", "program": "our DFT code", "energy_above_hull_meV_per_atom": 17, "magnetic_order": "ferromagnetic", "kind_of_order_is_decided_in_this_method": false}, "notes_on_the_results": {"notes": ["The highest energy at which Ba 5p holds most of the states is −15.25 eV, and the next band begins 5.10 eV above that.", "The rest of the states lies in shells that aren't named, such as most elements' outer s, or in no orbital, as between the atoms. At the conduction-band bottom it is so large that the named shells are a poor description. Most metals' empty p shells aren't projected on, so their neighbours' counts and shares take in part of that weight.", "The remaining notes are on the crystal's structure and ground state.", "The crystal lies 17 meV per atom above another structure of this formula, one built by analogy with a form of BaSrAl₄O₈, in space group Imm2.", "The magnetic order is undecided, since the lowest states are too close to rank with confidence.", "The gap depends on the order: in r²SCAN and on the same k-points, another state, with opposed spins and no net moment, has a gap that is 0.06 eV wider."]}, "run_times": {"this_property": ["Our DFT code, r²SCAN single point with density of states, 2 runs (14 atoms, 196 k-points, 1,008-point k-mesh for the density of states, spin-polarised): 27 to 32 s each on 16 vCPUs (Intel Xeon).", "Of these, the runs added for the analysis of the shells (methods run: r²SCAN) used 8.5 vCPU-minutes.", "Of these, the runs added for the analysis of the band edges (methods run: r²SCAN) used 7.2 vCPU-minutes.", "A calculation may also rest on runs that weren't added for it."]}}